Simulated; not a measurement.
{"formula": "CoTi5N6", "space_group": "C2/m", "property": "plasma frequency and Fermi velocity", "method": {"name": "r²SCAN", "program": "The DFT code and BoltzTraP2 26.3.1", "known_error": "In our tests on 28 metals, its plasma frequencies missed the measured ones by 13% in the median and were mostly too high, most of all in the magnets Fe and FeSn, at 1.7 and 2.6 times the measured."}, "notes": ["BoltzTraP2 interpolated the bands from 2030 irreducible k-points. The sums over the Fermi surface are at 300 K, without spin–orbit coupling. The plasma frequency is Drude's, unscreened. All electrons are taken to have one mean free path λ, which isn't calculated. Correlations that make electrons heavier are left out.", "These are the figures of the magnetic order that is given, and can change much with that order.", "The remaining notes are on the crystal's structure and ground state.", "r²SCAN can give a metal moments that are too large, or that the real one lacks, and can choose the wrong order.", "r²SCAN puts the magnetic metals Cr, Fe and Co too low in energy beside many of their compounds, so this crystal's energy above the hull may be too high."], "caution": "The crystal's structure or ground state is in some doubt; see the notes after the results.", "values": {"plasma_frequency_eV": 2.29, "rms_fermi_velocity_1e5_m_per_s": 2.33, "resistivity_times_mean_free_path_1e-16_ohm_m2": 23.8, "lowest_plasma_frequency_eV": 1.26, "highest_plasma_frequency_eV": 3.07, "resistivity_times_mean_free_path_along_best_axis_1e-16_ohm_m2": 14.4, "resistivity_times_mean_free_path_along_worst_axis_1e-16_ohm_m2": 67.8}, "structure": {"cell": {"a": 5.174, "b": 8.982, "c": 5.164, "beta": 109.46}, "sites": [["Co", "2a", 0, 0, 0], ["Ti", "2d", 0, 0.5, 0.5], ["Ti", "4g", 0, 0.3352, 0], ["Ti", "4h", 0, 0.1598, 0.5], ["N", "4i", 0.2556, 0, 0.7488], ["N", "8j", 0.2441, 0.3291, 0.7441]], "relaxed_in": "r²SCAN", "starting_structure": "a calculated one from the Alexandria database"}, "ground_state": {"method": "r²SCAN", "program": "dft", "energy_above_hull_meV_per_atom": 46, "magnetic_order": "antiferromagnetic", "kind_of_order_is_decided_in_this_method": false}, "notes_on_the_results": {"notes": ["The plasma frequency is 3.07 eV at 7° from [101], 2.19 at 7° from [10−1] and 1.26 along b, with a root mean square of 2.29. On their own k-mesh, these sums have 0.35 states per eV and atom at the Fermi level.", "The resistivity times λ is 14.4 × 10⁻¹⁶ Ω m² at 8° from [101], 23.9 at 8° from [10−1] and 67.8 along b, with a harmonic mean of 23.8.", "The remaining notes are on the crystal's structure and ground state.", "The magnetic order is undecided, since the lowest states are too close to rank with confidence."]}, "run_times": {"this_property": ["r²SCAN single point with band energies, 9 runs (24 atoms, 450 k-points, spin-polarised): from 46 s (bands at 115 k-points) to 2.2 min (bands at 774 k-points) on 16 vCPUs, summing to 14 min.", "BoltzTraP2, band interpolation and Boltzmann transport, 4 runs (24 atoms, 14 bands): from 4 s (295 irreducible k-points) to 31 s (2,030 irreducible k-points) on 4 vCPUs (Intel Xeon), summing to 47 s.", "Together these used 3.7 vCPU-hours."]}}